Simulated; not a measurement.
{"formula": "Hf3TiIn", "space_group": "Cmcm", "property": "relaxed structure and formation energy", "method": {"name": "r²SCAN", "program": "dft", "known_error": "On alloys and other crystals with few anions or none in our tests, it missed measured formation enthalpies by 0.05 eV per atom and volumes by 1.5% on average. Its competing phases and elements may have used any of our builds. Put on one zero, their energies agreed within 0.13 meV per atom in nine of ten, but about one magnetic run in fifty ended in another state."}, "notes": ["A learned potential took the relaxation's first steps, and DFT finished it. No distortion of lower symmetry was looked for, except any that an order of spins or orbitals brings, so the crystal may be unstable against one.", "The values with spin–orbit coupling rest on a further run, with no atom moved. All the others leave it out.", "The hull is built from a list of measured and predicted phases of these elements, in the same method. Most of those were relaxed by a learned potential and then loosely by DFT, which in a few left the potential's cell as it was.", "In our tests the cohesive energies of 22 transition metals missed by 0.4 eV per atom on average, and a compound carries its elements' errors in proportion.", "The states at the Fermi level are averaged over about 0.1 eV.", "A label such as Hf1 counts that element's sites, in the structure's order.", "The formation energy is relative to hcp Hf, ω-Ti (lower in r²SCAN than its usual form) and tetragonal In.", "Our list of phases has no other structure of this formula, so none was compared."], "structure": {"cell": {"a": 4.16, "b": 22.954, "c": 4.395}, "sites": [["Hf", "4c", 0, 0.0501, 0.25], ["Hf", "4c", 0, 0.6585, 0.25], ["Hf", "4c", 0, 0.8443, 0.25], ["Ti", "4c", 0, 0.2524, 0.25], ["In", "4c", 0, 0.4445, 0.25]], "relaxed_in": "r²SCAN", "before_relaxation": {"source": "a calculated one from the Alexandria database", "space_group": "Cmcm", "cell": {"a": 4.192, "b": 22.881, "c": 4.404}, "sites": [["Hf", "4c", 0, 0.0505, 0.25], ["Hf", "4c", 0, 0.6587, 0.25], ["Hf", "4c", 0, 0.8434, 0.25], ["Ti", "4c", 0, 0.2519, 0.25], ["In", "4c", 0, 0.4446, 0.25]]}}, "values": {"formation_energy_eV_per_atom": -0.097, "energy_above_hull_meV_per_atom": 56, "cohesive_energy_eV_per_atom": 5.33, "band_gap_eV": 0.0, "states_at_fermi_level_per_eV_per_atom": 0.86, "unenhanced_sommerfeld_coefficient_mJ_per_K2_per_mol_of_atoms": 2.03, "density_g_per_cm3": 11.05, "volume_Å3_per_atom": 20.99, "magnetic_order": "none", "formation_energy_with_spin_orbit_eV_per_atom": -0.1, "band_gap_with_spin_orbit_eV": 0.0, "states_at_fermi_level_with_spin_orbit_per_eV_per_atom": 0.82, "dimensions_of_bonding": 3, "is_polar": false, "nearest_neighbours_Å": {"Hf–Ti": 2.96, "Hf–In": 3.03}, "neighbours": {"Hf1": "6 In (4 at 3.03 and 2 at 3.19 Å) and 6 Hf (2 at 3.18, 2 at 3.24 and 2 at 3.27 Å) [cuboctahedron]", "Hf2": "4 Ti at 3.00 Å, 6 Hf (4 at 3.03 and 2 at 3.24 Å) and 2 In at 3.23 Å [cuboctahedron]", "Hf3": "4 Ti (2 at 2.96 and 2 at 3.12 Å), 6 Hf (4 at 3.03 and 2 at 3.27 Å) and 2 In at 3.10 Å [cuboctahedron]", "Ti": "8 Hf (2 at 2.96, 4 at 3.00 and 2 at 3.12 Å) and 4 Ti at 3.03 Å [cuboctahedron]", "In": "10 Hf at 3.03 to 3.23 Å and 2 In at 3.36 Å [cuboctahedron]"}, "lowest_mixture_of_other_formulas": [{"formula": "Hf3In", "space_group": "I4/mmm", "share_of_atoms": 0.711, "formation_energy_eV_per_atom": -0.185, "structure_is_by_analogy": true}, {"formula": "HfTi2", "space_group": "P6/mmm", "share_of_atoms": 0.2, "formation_energy_eV_per_atom": -0.017, "structure_is_from": "OQMD"}, {"formula": "Ti3In", "space_group": "I4/mmm", "share_of_atoms": 0.089, "formation_energy_eV_per_atom": -0.197, "structure_is_from": "the Materials Project"}], "energy_above_that_mixture_meV_per_atom": 56}, "notes_on_the_results": {"notes": ["No lower state came from starting with parallel or opposed spins."]}, "run_times": {"relaxation_and_ground_state": ["The learned potential PET-MAD, first guess at the structure, which DFT may not use (10 atoms): 10 s on 4 vCPUs (AMD EPYC).", "r²SCAN single point, 15 runs (10 atoms): from 30 s (160 k-points, light settings) to 1.7 min (160 k-points, spin-polarised, light settings) on 4 vCPUs (Intel Xeon), summing to 16 min.", "r²SCAN single point, 4 runs (20 atoms, spin-polarised, light settings): from 34 s (80 k-points) to 72 s (144 k-points) on 16 vCPUs, summing to 3.7 min.", "r²SCAN relaxation (10 atoms, 243 k-points, 6 steps): 31 s on 16 vCPUs (Intel Xeon).", "r²SCAN single point with band energies (10 atoms, 240 k-points, bands at 236 k-points): 41 s on 16 vCPUs (Intel Xeon).", "r²SCAN single point with density of states (10 atoms, 100 k-points, 800-point k-mesh for the density of states): 28 s on 16 vCPUs (Intel Xeon).", "r²SCAN+SOC single point with density of states (10 atoms, 100 k-points, 800-point k-mesh for the density of states): 61 s on 16 vCPUs (Intel Xeon).", "Together these used 2.8 vCPU-hours."]}}